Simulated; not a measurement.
{"formula": "NaLa2IrO6", "space_group": "P2_1/c", "property": "infrared spectrum", "method": {"name": "r²SCAN, from the harmonic vibrations at Γ and the Born charges, with those charges from Berry phases, and with the electronic permittivity in HSE06", "program": "dft", "known_error": "In our tests of r²SCAN on 200 measured infrared and Raman lines of 41 crystals, half of the frequencies were within 1.6% and nine in ten within 7%, soft ones worst, but no intensity was compared with a measurement; none of those tests was on a magnet."}, "notes": ["In our tests HSE06's electronic permittivity was 5% below the measured one in MnO, and 7 to 25% below PBEsol+U's in four oxides.", "By symmetry, the optical modes are 12Ag + 12Bg, seen in Raman spectra alone; and 17Au + 16Bu, seen in infrared spectra alone.", "Only a few kinds of bond are examined in naming a mode's motion, so it may also stretch others.", "The magnetic order has less symmetry than the atoms, and the modes are averaged over its domains, so any splitting that it causes is left out.", "The lines are at their harmonic, transverse frequencies. Stability away from Γ wasn't calculated. Intensities are areas, averaged over directions and for a mole of the formula as it's written. A relative one has the largest as 100, and is null where symmetry forbids the line. Brackets give the direction of the field that is absorbed. Only the main shares of the kinetic energy are given.", "The values leave out spin–orbit coupling.", "The remaining notes are on the crystal's structure and ground state.", "The magnetic orders were compared without spin–orbit coupling, which is strong on Ir, and can change which is lowest.", "r²SCAN can choose the wrong magnetic order, or give one to a crystal that really has none."], "caution": "Some of these results are doubtful; see the notes after them.", "structure": {"cell": {"a": 5.586, "b": 5.924, "c": 9.691, "beta": 123.44}, "sites": [["Na", "2a", 0, 0, 0], ["La", "4e", 0.2293, 0.0663, 0.744], ["Ir", "2d", 0.5, 0, 0.5], ["O", "4e", 0.1552, 0.1763, 0.449], ["O", "4e", 0.2806, 0.7247, 0.4441], ["O", "4e", 0.3666, 0.0398, 0.2635]], "relaxed_in": "r²SCAN", "starting_structure": "a measured one from the Crystallography Open Database"}, "values": {"infrared_active_lines": 33, "strongest_line_cm-1": 382, "its_intensity_km_per_mol": 1117, "total_intensity_km_per_mol": 8429, "highest_polar_longitudinal_frequency_cm-1": 693, "lines": [{"frequency_cm-1": 71, "symmetry": "Au (∥ b)", "relative_intensity": 0, "raman_active": false, "kinetic_energy": "La 64%, Ir 23%"}, {"frequency_cm-1": 90, "symmetry": "Bg", "relative_intensity": null, "raman_active": true, "kinetic_energy": "La 95%"}, {"frequency_cm-1": 91, "symmetry": "Ag", "relative_intensity": null, "raman_active": true, "kinetic_energy": "La 94%"}, {"frequency_cm-1": 92, "symmetry": "Au (∥ b)", "relative_intensity": 0, "raman_active": false, "kinetic_energy": "La 68%, Ir 25%"}, {"frequency_cm-1": 104, "symmetry": "Bu (⊥ b)", "relative_intensity": 5, "raman_active": false, "kinetic_energy": "Ir 58%, La 28%", "motion": "shifts IrO₆ groups"}, {"frequency_cm-1": 120, "symmetry": "Ag", "relative_intensity": null, "raman_active": true, "kinetic_energy": "La 94%"}, {"frequency_cm-1": 126, "symmetry": "Bu (⊥ b)", "relative_intensity": 33, "raman_active": false, "kinetic_energy": "La 52%, Ir 36%"}, {"frequency_cm-1": 127, "symmetry": "Au (∥ b)", "relative_intensity": 1, "raman_active": false, "kinetic_energy": "Ir 45%, La 33%"}, {"frequency_cm-1": 128, "symmetry": "Ag", "relative_intensity": null, "raman_active": true, "kinetic_energy": "La 81%, O 19%"}, {"frequency_cm-1": 133, "symmetry": "Bg", "relative_intensity": null, "raman_active": true, "kinetic_energy": "La 77%, O 23%"}, {"frequency_cm-1": 135, "symmetry": "Bu (⊥ b)", "relative_intensity": 1, "raman_active": false, "kinetic_energy": "La 56%, Ir 21%"}, {"frequency_cm-1": 138, "symmetry": "Au (∥ b)", "relative_intensity": 10, "raman_active": false, "kinetic_energy": "Ir 62%, La 17%, O 16%", "motion": "shifts IrO₆ groups"}, {"frequency_cm-1": 144, "symmetry": "Bu (⊥ b)", "relative_intensity": 35, "raman_active": false, "kinetic_energy": "La 53%, Ir 29%, O 16%"}, {"frequency_cm-1": 149, "symmetry": "Bg", "relative_intensity": null, "raman_active": true, "kinetic_energy": "La 90%"}, {"frequency_cm-1": 155, "symmetry": "Au (∥ b)", "relative_intensity": 18, "raman_active": false, "kinetic_energy": "La 52%, Ir 35%"}, {"frequency_cm-1": 191, "symmetry": "Bg", "relative_intensity": null, "raman_active": true, "kinetic_energy": "O 87%", "motion": "turns IrO₆ groups"}, {"frequency_cm-1": 202, "symmetry": "Ag", "relative_intensity": null, "raman_active": true, "kinetic_energy": "O 82%, La 18%", "motion": "turns IrO₆ groups"}, {"frequency_cm-1": 224, "symmetry": "Ag", "relative_intensity": null, "raman_active": true, "kinetic_energy": "O 91%", "motion": "turns IrO₆ groups"}, {"frequency_cm-1": 231, "symmetry": "Au (∥ b)", "relative_intensity": 13, "raman_active": false, "kinetic_energy": "Na 79%"}, {"frequency_cm-1": 231, "symmetry": "Bg", "relative_intensity": null, "raman_active": true, "kinetic_energy": "O 93%", "motion": "turns IrO₆ groups"}, {"frequency_cm-1": 236, "symmetry": "Bu (⊥ b)", "relative_intensity": 6, "raman_active": false, "kinetic_energy": "Na 88%"}, {"frequency_cm-1": 258, "symmetry": "Bg", "relative_intensity": null, "raman_active": true, "kinetic_energy": "O 88%", "motion": "turns IrO₆ groups"}, {"frequency_cm-1": 258, "symmetry": "Au (∥ b)", "relative_intensity": 0, "raman_active": false, "kinetic_energy": "Na 85%"}, {"frequency_cm-1": 259, "symmetry": "Bu (⊥ b)", "relative_intensity": 10, "raman_active": false, "kinetic_energy": "Na 83%"}, {"frequency_cm-1": 264, "symmetry": "Ag", "relative_intensity": null, "raman_active": true, "kinetic_energy": "O 99%", "motion": "turns IrO₆ groups"}, {"frequency_cm-1": 269, "symmetry": "Au (∥ b)", "relative_intensity": 0, "raman_active": false, "kinetic_energy": "O 93%", "motion": "bends IrO₆ groups"}, {"frequency_cm-1": 287, "symmetry": "Au (∥ b)", "relative_intensity": 0, "raman_active": false, "kinetic_energy": "Na 74%, O 19%"}, {"frequency_cm-1": 287, "symmetry": "Bu (⊥ b)", "relative_intensity": 22, "raman_active": false, "kinetic_energy": "Na 53%, O 41%"}, {"frequency_cm-1": 290, "symmetry": "Bu (⊥ b)", "relative_intensity": 19, "raman_active": false, "kinetic_energy": "O 85%", "motion": "bends IrO₆ groups"}, {"frequency_cm-1": 310, "symmetry": "Au (∥ b)", "relative_intensity": 2, "raman_active": false, "kinetic_energy": "O 82%", "motion": "bends IrO₆ groups"}, {"frequency_cm-1": 312, "symmetry": "Bu (⊥ b)", "relative_intensity": 13, "raman_active": false, "kinetic_energy": "O 69%, Ir 20%", "motion": "bends IrO₆ groups"}, {"frequency_cm-1": 320, "symmetry": "Ag", "relative_intensity": null, "raman_active": true, "kinetic_energy": "O 97%", "motion": "bends IrO₆ groups"}, {"frequency_cm-1": 321, "symmetry": "Au (∥ b)", "relative_intensity": 20, "raman_active": false, "kinetic_energy": "O 87%", "motion": "bends IrO₆ groups"}, {"frequency_cm-1": 337, "symmetry": "Au (∥ b)", "relative_intensity": 62, "raman_active": false, "kinetic_energy": "O 77%", "motion": "bends IrO₆ groups"}, {"frequency_cm-1": 337, "symmetry": "Bu (⊥ b)", "relative_intensity": 22, "raman_active": false, "kinetic_energy": "O 62%, Na 29%", "motion": "bends IrO₆ groups"}, {"frequency_cm-1": 346, "symmetry": "Bu (⊥ b)", "relative_intensity": 37, "raman_active": false, "kinetic_energy": "O 88%", "motion": "bends IrO₆ groups"}, {"frequency_cm-1": 353, "symmetry": "Bg", "relative_intensity": null, "raman_active": true, "kinetic_energy": "O 97%", "motion": "bends IrO₆ groups"}, {"frequency_cm-1": 353, "symmetry": "Ag", "relative_intensity": null, "raman_active": true, "kinetic_energy": "O 100%", "motion": "bends IrO₆ groups"}, {"frequency_cm-1": 382, "symmetry": "Bu (⊥ b)", "relative_intensity": 100, "raman_active": false, "kinetic_energy": "O 88%", "motion": "bends IrO₆ groups"}, {"frequency_cm-1": 383, "symmetry": "Bg", "relative_intensity": null, "raman_active": true, "kinetic_energy": "O 98%", "motion": "bends IrO₆ groups"}, {"frequency_cm-1": 391, "symmetry": "Ag", "relative_intensity": null, "raman_active": true, "kinetic_energy": "O 100%", "motion": "bends IrO₆ groups"}, {"frequency_cm-1": 397, "symmetry": "Au (∥ b)", "relative_intensity": 28, "raman_active": false, "kinetic_energy": "O 91%", "motion": "bends IrO₆ groups"}, {"frequency_cm-1": 425, "symmetry": "Au (∥ b)", "relative_intensity": 2, "raman_active": false, "kinetic_energy": "O 90%", "motion": "bends IrO₆ groups"}, {"frequency_cm-1": 435, "symmetry": "Bg", "relative_intensity": null, "raman_active": true, "kinetic_energy": "O 100%", "motion": "bends IrO₆ groups"}, {"frequency_cm-1": 451, "symmetry": "Bu (⊥ b)", "relative_intensity": 2, "raman_active": false, "kinetic_energy": "O 98%", "motion": "bends IrO₆ groups"}, {"frequency_cm-1": 530, "symmetry": "Ag", "relative_intensity": null, "raman_active": true, "kinetic_energy": "O 100%", "motion": "stretches Ir–O antisymmetrically"}, {"frequency_cm-1": 550, "symmetry": "Au (∥ b)", "relative_intensity": 67, "raman_active": false, "kinetic_energy": "O 89%", "motion": "stretches Ir–O antisymmetrically"}, {"frequency_cm-1": 551, "symmetry": "Bu (⊥ b)", "relative_intensity": 88, "raman_active": false, "kinetic_energy": "O 90%", "motion": "stretches Ir–O antisymmetrically"}, {"frequency_cm-1": 553, "symmetry": "Bu (⊥ b)", "relative_intensity": 56, "raman_active": false, "kinetic_energy": "O 89%", "motion": "stretches Ir–O antisymmetrically"}, {"frequency_cm-1": 556, "symmetry": "Bg", "relative_intensity": null, "raman_active": true, "kinetic_energy": "O 100%", "motion": "stretches Ir–O antisymmetrically"}, {"frequency_cm-1": 563, "symmetry": "Au (∥ b)", "relative_intensity": 19, "raman_active": false, "kinetic_energy": "O 89%", "motion": "stretches Ir–O antisymmetrically"}, {"frequency_cm-1": 565, "symmetry": "Bu (⊥ b)", "relative_intensity": 30, "raman_active": false, "kinetic_energy": "O 91%", "motion": "stretches Ir–O antisymmetrically"}, {"frequency_cm-1": 578, "symmetry": "Ag", "relative_intensity": null, "raman_active": true, "kinetic_energy": "O 100%", "motion": "stretches Ir–O antisymmetrically"}, {"frequency_cm-1": 603, "symmetry": "Au (∥ b)", "relative_intensity": 32, "raman_active": false, "kinetic_energy": "O 89%", "motion": "stretches Ir–O antisymmetrically"}, {"frequency_cm-1": 605, "symmetry": "Bg", "relative_intensity": null, "raman_active": true, "kinetic_energy": "O 100%", "motion": "stretches Ir–O antisymmetrically"}, {"frequency_cm-1": 647, "symmetry": "Bg", "relative_intensity": null, "raman_active": true, "kinetic_energy": "O 100%", "motion": "stretches Ir–O"}, {"frequency_cm-1": 680, "symmetry": "Ag", "relative_intensity": null, "raman_active": true, "kinetic_energy": "O 100%", "motion": "stretches Ir–O symmetrically"}]}, "ground_state": {"method": "r²SCAN", "program": "dft", "energy_above_hull_meV_per_atom": 0, "magnetic_order": "antiferromagnetic"}, "notes_on_the_results": {"notes": ["The second strongest line, at 551 cm⁻¹, is 88% as strong as the strongest, so a small error could make them change places.", "The Born charges, as means over directions and each element's atoms, are 1.27 for Na, 4.27 for La, 4.59 for Ir and −2.40 for O. A line's dipole needn't follow from the mean Born charges, since their principal values run from 3.45 to 6.28 for Ir and from −4.02 to −1.42 for O.", "The remaining notes are on the crystal's structure and ground state.", "Without a U, the gap in r²SCAN of a compound with moments on an open d shell can be several times too narrow.", "By the formula's charges, its Ir has four 5d electrons, and in an octahedron spin–orbit coupling usually leaves such an ion with no moment (J = 0). So the real crystal may well have no moments on Ir, and no order of them. In our tests K₂OsBr₆ and Ba₂YIrO₆ kept their moments even with the coupling, though both are really non-magnetic (Warzanowski et al., doi:10.1103/PhysRevB.108.125120, 2023; and Hammerath et al., arXiv:1707.06027, 2017)."]}, "run_times": {"this_property": ["r²SCAN finite-difference Γ-point phonons with their ground state (40 atoms, 84 k-points, spin-polarised): 2.3 h on 16 vCPUs (Intel Xeon).", "r²SCAN single point with Berry-phase polarisation, 61 runs (40 atoms, 140 k-points, spin-polarised): 88 s to 10 min each on 16 vCPUs, summing to 4.1 h.", "HSE06 single point (40 atoms, 16 k-points, spin-polarised): 3.2 min on 16 vCPUs (Intel Xeon).", "HSE06 DFPT permittivity and Born charges with their ground state (40 atoms, 16 k-points, further k-points of its own for the field's response, spin-polarised): 29 min on 32 vCPUs (Intel Xeon).", "Together these used 120 vCPU-hours."]}}